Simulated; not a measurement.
{"material": "Ti3AlC2", "structure_type": "312 MAX phase", "space_group": "P6_3/mmc (194)", "method": "Plane-wave PAW DFT, on a perfect, fully ordered crystal. r²SCAN, PBEsol and RPBE each relaxed it at 0 K within its space group, and searched its primitive cell for a lower electronic or magnetic state. Each keeps its own lattice. The main method is r²SCAN, whose lattice and moments any further method takes, with no such search. Spin–orbit coupling is left out unless it's named. Each film or square line is a flawless single crystal at 295 K, with the bulk's bands, and with walls that are assumed to scatter every electron diffusely. Grain boundaries, liners, surface states and confinement are left out, so the narrowest widths only show that model's limit. It's solved in the relaxation-time approximation, in which each state takes the transport time of the nearest patch of the Fermi surface in the bulk's full Boltzmann solution for scattering by phonons. A mean is over 192 evenly spread orientations, as for long grains in series.", "lab_check": "This model passed its lab check on elemental metals' films. With diffuse faces the main method differed from 16 measured rises in resistivity of thin single-crystal films, of 6 elemental metals and nearly all from one laboratory, by 39% on average (12 too low), where our limit for passing is 50%, and gave about half of the one magnet's. It differed from 12 less certain values by a factor of 1.5 on average. An earlier study of this model missed a stricter limit on more films. Lines are unchecked. No compound has a firm check.", "conventional_cell_by_method": {"r²SCAN": {"a_A": 3.0691, "c_A": 18.6337}, "PBEsol": {"a_A": 3.0506, "c_A": 18.5007}, "RPBE": {"a_A": 3.0979, "c_A": 18.7956}}, "primitive_cell_in_r²SCAN": {"vectors_A": [[3.0691, 0.0, 0.0], [-1.5345, 2.6579, 0.0], [0.0, 0.0, 18.6337]], "fractional_sites": [["Ti", 0.6667, 0.3333, 0.373], ["Ti", 0.3333, 0.6667, 0.873], ["Ti", 0.3333, 0.6667, 0.627], ["Ti", 0.6667, 0.3333, 0.127], ["Ti", 0.0, 0.0, 0.5], ["Ti", 0.0, 0.0, 0.0], ["Al", 0.0, 0.0, 0.75], ["Al", 0.0, 0.0, 0.25], ["C", 0.3333, 0.6667, 0.4306], ["C", 0.6667, 0.3333, 0.9306], ["C", 0.3333, 0.6667, 0.0694], ["C", 0.6667, 0.3333, 0.5694]]}, "largest_difference_from_a_fuller_solution_on_the_Cartesian_axes_at_5_to_20_nm_percent": {"r²SCAN": 1.5, "PBEsol": 0.8, "RPBE": 1.2}, "widths_nm": [2, 3, 4, 5, 7, 10, 15, 20, 30, 50], "mean_resistivity_uohm_cm": {"r²SCAN": {"bulk": 29.9, "film": [107.0, 84.4, 72.2, 64.4, 55.2, 47.8, 41.8, 38.7, 35.6, 33.2], "line": [208.0, 150.0, 120.0, 102.0, 81.6, 65.9, 53.5, 47.3, 41.1, 36.4]}, "PBEsol": {"bulk": 28.3, "film": [100.0, 79.1, 67.6, 60.4, 51.7, 44.9, 39.3, 36.4, 33.5, 31.3], "line": [194.0, 140.0, 112.0, 95.5, 76.3, 61.6, 50.1, 44.4, 38.7, 34.3]}, "RPBE": {"bulk": 32.5, "film": [110.0, 87.1, 74.8, 67.0, 57.6, 50.2, 44.2, 41.1, 38.1, 35.7], "line": [210.0, 151.0, 122.0, 104.0, 83.6, 68.0, 55.7, 49.6, 43.5, 38.9]}}, "least_and_most_of_the_orientations_tried_in_r²SCAN_uohm_cm": {"film": {"5 nm": [17.5, 146.0], "10 nm": [14.8, 107.0], "20 nm": [13.4, 86.2]}, "line": {"5 nm": [29.6, 228.0], "10 nm": [21.3, 147.0], "20 nm": [16.8, 106.0]}}, "by_top_face_in_r²SCAN_uohm_cm": {"(0001), with the current along [11-20]": {"film": {"5 nm": 17.5, "10 nm": 14.8, "20 nm": 13.4}, "line": {"5 nm": 36.2, "10 nm": 24.0, "20 nm": 17.8}}, "(0001), with the current at right angles to [11-20]": {"film": {"5 nm": 17.5, "10 nm": 14.8, "20 nm": 13.4}, "line": {"5 nm": 29.6, "10 nm": 21.3, "20 nm": 16.8}}, "(10-10), with the current along [-12-10]": {"film": {"5 nm": 30.1, "10 nm": 21.3, "20 nm": 16.4}, "line": {"5 nm": 36.2, "10 nm": 24.0, "20 nm": 17.8}}, "(10-10), with the current at right angles to [-12-10]": {"film": {"5 nm": 146.0, "10 nm": 107.0, "20 nm": 86.2}, "line": {"5 nm": 228.0, "10 nm": 147.0, "20 nm": 106.0}}, "(11-20), with the current along [1-100]": {"film": {"5 nm": 23.2, "10 nm": 18.4, "20 nm": 15.4}, "line": {"5 nm": 29.6, "10 nm": 21.3, "20 nm": 16.8}}, "(11-20), with the current at right angles to [1-100]": {"film": {"5 nm": 139.0, "10 nm": 105.0, "20 nm": 85.4}, "line": {"5 nm": 228.0, "10 nm": 147.0, "20 nm": 106.0}}, "(10-11), with the current along [-12-10]": {"film": {"5 nm": 30.0, "10 nm": 21.2, "20 nm": 16.4}, "line": {"5 nm": 36.3, "10 nm": 24.1, "20 nm": 17.8}}, "(10-11), with the current at right angles to [-12-10]": {"film": {"5 nm": 144.0, "10 nm": 106.0, "20 nm": 84.8}, "line": {"5 nm": 225.0, "10 nm": 145.0, "20 nm": 104.0}}}, "mean_resistivity_of_a_10_nm_line": {"range_across_methods_as_percent_of_their_mean": 9.7, "over_copper's_in_the_same_functional": {"r²SCAN": 8.11, "PBEsol": 7.68, "RPBE": 7.83}}, "mean_resistivity_of_a_5_nm_line": {"range_across_methods_as_percent_of_their_mean": 8.6, "over_copper's_in_the_same_functional": {"r²SCAN": 7.05, "PBEsol": 6.66, "RPBE": 6.75}}, "run_times": ["r²SCAN relaxation of the crystal, with a search for lower electronic states, in the DFT code (12 atoms): 65 s on 32 vCPUs (AMD EPYC).", "PBEsol relaxation of the crystal, with a search for lower electronic states, in the DFT code (12 atoms): 59 s on 32 vCPUs (AMD EPYC).", "RPBE relaxation of the crystal, with a search for lower electronic states, in the DFT code (12 atoms): 47 s on 32 vCPUs (AMD EPYC).", "r²SCAN phonons and phonon-limited resistivity, in the DFT code (12 atoms): 1,255 s on 32 vCPUs (Intel Xeon).", "PBEsol phonons and phonon-limited resistivity, in the DFT code (12 atoms): 908 s on 32 vCPUs (AMD EPYC).", "RPBE phonons and phonon-limited resistivity, in the DFT code (12 atoms): 836 s on 32 vCPUs (AMD EPYC)."]}